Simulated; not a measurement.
{"formula": "TlPuSn2Br8", "space_group": "P-1", "property": "magnetic ground state among collinear orders", "method": {"name": "r²SCAN+U (U = 1 eV on Pu)", "program": "dft", "known_error": "Our tests don't give its error for the magnetic order of a compound of Np or Pu, and it can choose the wrong order, or give one to a crystal that really has none."}, "notes": ["The moments are spins alone, and a site's is that within a sphere whose radius is about 0.4 of its atom's shortest bond.", "The values with spin–orbit coupling rest on a further run, with no atom moved and the spins started along c. All the others leave it out. A small change in an actinide's spin doesn't show that the coupling matters little.", "The moments on plutonium are the spins alone, without the orbital moment, which opposes the spin and is usually as large or larger. The real moments on plutonium, and their order, may be quite different, or they may vanish. With five 5f electrons plutonium's real moment is about 1 μB at most, and with six it is zero, so a larger spin here doesn't mean a larger real moment."], "caution": "Some of these results are doubtful; see the notes after them.", "structure": {"cell": {"a": 6.672, "b": 7.234, "c": 9.388, "alpha": 86.12, "beta": 88.35, "gamma": 88.91}, "sites": [["Tl", "1a", 0, 0, 0], ["Pu", "1b", 0, 0, 0.5], ["Sn", "2i", 0.4984, 0.5113, 0.7538], ["Br", "2i", 0.2351, 0.8285, 0.2805], ["Br", "2i", 0.2423, 0.3316, 0.4681], ["Br", "2i", 0.2632, 0.3712, 0.0456], ["Br", "2i", 0.2651, 0.8658, 0.7238]], "relaxed_in": "r²SCAN+U (U = 1 eV on Pu)", "starting_structure": "a calculated one from the Alexandria database"}, "values": {"magnetic_order": "ferromagnetic", "kind_of_order_is_decided_in_this_method": false, "net_moment_μB_per_formula_unit": 5.0, "magnetisation_T": 0.13, "site_moments_μB": {"Pu": 4.82}, "with_spin_orbit": {"sizes_of_spin_moments_μB": {"Pu": 4.65}, "net_spin_moment_μB_per_formula_unit": 4.86}, "without_it_on_the_same_k_points": {"sizes_of_spin_moments_μB": {"Pu": 4.82}, "net_spin_moment_μB_per_formula_unit": 5.0}, "list_of_orders": [{"order": "spins opposed in none of the Pu–Pu pairs at 6.67 Å, all at 7.23 Å and none at 9.39 Å", "energy_meV_per_magnetic_atom": -0.6}, {"order": "spins opposed in all of the Pu–Pu pairs at 6.67 Å, all at 7.23 Å and all at 9.39 Å", "energy_meV_per_magnetic_atom": -0.5}, {"order": "spins opposed in all of the Pu–Pu pairs at 6.67 Å, all at 7.23 Å and none at 9.39 Å", "energy_meV_per_magnetic_atom": -0.5}, {"order": "spins opposed in none of the Pu–Pu pairs at 6.67 Å, none at 7.23 Å and all at 9.39 Å", "energy_meV_per_magnetic_atom": -0.4}, {"order": "parallel spins", "energy_meV_per_magnetic_atom": 0}]}, "ground_state": {"method": "r²SCAN+U", "program": "dft", "energy_above_hull_meV_per_atom": 45}, "notes_on_the_results": {"notes": ["By their coarse meshes of k-points, the list's energies can be several meV off.", "The lowest orders that were compared lie within 1 meV per magnetic atom of each other, so in this method the crystal would order only below about 10 K, if at all, unless other pairs of spins couple more strongly.", "The crystal's relaxation moved far from the starting structure.", "The crystal's relaxation began in space group P2/m with 12 atoms in the primitive cell, and didn't keep that symmetry.", "The magnetic order is undecided, since the lowest states are too close to rank with confidence. One of them has opposed spins and no net moment, and the values are for another.", "This is the lowest state found from eight collinear starts. The list's distances and energies, per Pu, are from rougher runs with fewer k-points, on the structure relaxed from parallel spins. With the full k-points, and relaxed only where that promised a gain, the best other state lies 0.2 meV per Pu higher. The gap depends on the order: in r²SCAN+U and on the same k-points, another state, with opposed spins and no net moment, has a gap that is 0.11 eV wider. The list leaves out further states, from −0.2 up.", "The electrons with a U may settle in several states, and this is the lowest that a search found in this cell. The orbitals with a U have less symmetry than the starting structure, and the atoms were free to follow. An order of f orbitals can distort a crystal far more here than it really does."]}}